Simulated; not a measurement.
{"formula": "Cs2GaTiCl6", "space_group": "Immm", "property": "refractive index and optical absorption", "method": {"name": "r²SCAN+U+rVV10 by independent particles, moved to HSE06's gap, without excitons, local fields, phonons or spin–orbit coupling", "program": "dft", "known_error": "We have no test on magnets, and in our tests on 54 other crystals with direct gaps over 1.2 eV, it missed the refractive index measured below the gap by 3% on average."}, "notes": ["In a magnet one shift for all transitions is crude, and those within an ion's own shell, which colour many such crystals, are missing.", "The onsets share the error of HSE06's gap. In our tests on 44 magnetic insulators of 3d metals, HSE06 missed the measured gap, mostly an edge of absorption, by 0.7 eV on average, and was usually too wide.", "The remaining notes are on the crystal's structure and ground state.", "In our tests on five chlorides and bromides, the gap in r²SCAN with a U was up to 1.5 eV too narrow.", "r²SCAN+U+rVV10 can choose the wrong magnetic order, or give one to a crystal that really has none.", "A U can give moments to a compound with one d electron that really has none, as it does the metal SrVO₃, and VO₂, whose ions really pair.", "With a U, an order of the d orbitals can distort a crystal far more than it really does."], "caution": "Some of these results are doubtful; see the notes after them.", "structure": {"cell": {"a": 7.419, "b": 7.472, "c": 10.568}, "sites": [["Cs", "4i", 0, 0, 0.2509], ["Ga", "2b", 0, 0.5, 0.5], ["Ti", "2d", 0.5, 0, 0.5], ["Cl", "4j", 0.5, 0, 0.2677], ["Cl", "8n", 0.2296, 0.2682, 0]], "relaxed_in": "r²SCAN+U+rVV10 (U = 1.4 eV on Ti)", "starting_structure": "a calculated one from the Alexandria database"}, "values": {"refractive_index_at_long_wavelengths": 1.89, "electronic_permittivity": 3.56, "refractive_index_at_589_nm": 1.96, "refractive_index_at_589_nm_by_polarisation": {"along a": 1.97, "along b": 1.96, "along c": 1.95}, "abbe_number": 15, "onset_of_direct_absorption_at_1_per_μm_eV": 2.92, "onset_above_band_gap_eV": 0.14, "onset_of_direct_absorption_at_10_per_μm_eV": 4.03, "direct_absorption_at_589_nm_per_μm": 0, "efficiency_of_an_ideal_solar_cell_0.5_μm_thick_by_direct_absorption_percent": 3.5}, "ground_state": {"method": "r²SCAN+U+rVV10", "program": "dft", "energy_above_hull_meV_per_atom": 57, "magnetic_order": "antiferromagnetic"}, "notes_on_the_results": {"notes": ["Every transition is moved up by 0.96 eV, which makes the least direct gap 2.79 eV, as in HSE06. That is also its band gap, to within 0.02 eV.", "The transition across r²SCAN+U+rVV10's least direct gap is forbidden or nearly so: its Kane energy 2|p|²/m is under 0.01 eV. The first transition at that point whose mean Kane energy is 1 eV or more lies 1.17 eV higher.", "Some polarisation reaches 1 per μm at 2.88 eV, and at 3.25 eV all of them do, a spread of 0.36 eV. By axis, it is first reached at 3.25 eV along a, 3.16 eV along b and 2.89 eV along c. In between, the strongest absorption falls back to 0.01 per μm, at 3.02 eV.", "Up to 10 eV, the mean ε₂, smoothed by 0.1 eV, has 6 peaks, of which the lowest in energy and the most prominent are 0.50 at 3.4 eV, 3.4 at 5.0 eV, 2.5 at 6.0 eV and 2.5 at 7.8 eV.", "Sunlight (AM1.5G) offers 3.2 mA/cm² above the band gap of 2.78 eV, of which a film 500 nm thick on a mirror, with no reflection at its front, absorbs 1.6. With only the radiative loss of a perfect absorber with that gap, a film's efficiency would be 3.5%.", "The order of its spins splits polarisations that the given structure makes alike, so the spread of the onsets is unsure, and the birefringence may owe something to that order.", "The remaining notes are on the crystal's structure and ground state.", "The crystal's structure is within 0.1 Å of space group Fm-3m.", "The crystal's relaxation began in space group Fm-3m with 10 atoms in the primitive cell, and didn't keep that symmetry.", "The spins lie 7.4 Å or more apart and hardly couple, so they would be paramagnetic at all but the lowest temperatures."]}, "run_times": {"this_property": ["HSE06 single point with band energies (20 atoms, 15 k-points, bands at 7 k-points, spin-polarised): 2.2 min on 16 vCPUs (Intel Xeon).", "r²SCAN+U+rVV10 single point with independent-particle optics (20 atoms, 64 k-points, 198 bands, k·p interpolation between the k-points, spin-polarised): 1.9 min on 16 vCPUs (Intel Xeon).", "r²SCAN+U+rVV10 single point with independent-particle optics (20 atoms, 64 k-points, 1 k-point for the optics, 48 empty bands, spin-polarised): 78 s on 16 vCPUs (Intel Xeon).", "Together these used 87 vCPU-minutes."]}}